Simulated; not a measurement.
{"formula": "CuTiSn2S5", "space_group": "Cmc2_1", "property": "lattice thermal conductivity", "of": {"temperature_K": 300}, "method": {"name": "harmonic phonons by finite displacements in r²SCAN+rVV10", "program": "Our DFT code for the forces and phonopy 4.13 for the interpolation, with our own scripts for the force constants and sums", "known_error": "In our tests of r²SCAN, 11 of 136 crystals with a measured structure had an imaginary mode, and in 7 crystals whose lowest mode was at 20i to 73i cm⁻¹, VASP's lay within 9 cm⁻¹ of it."}, "notes": ["The electrons are smeared by 0.15 eV, which weakens any anomaly that comes from the Fermi surface.", "In a metal an imaginary mode can depend on the functional: in our test on a compound without moments, one of about 70i cm⁻¹ in r²SCAN was a real 75 in PBEsol.", "The k-points can move a metal's low modes far: in our tests a denser mesh raised one by half in one metal, and made a large imaginary one real in another.", "Wavevectors q are in the reciprocal axes of the conventional cell. After ≡ comes the shortest equivalent one.", "The values leave out spin–orbit coupling."], "caution": "Some of these results are doubtful; see the notes after them.", "structure": {"cell": {"a": 3.623, "b": 16.453, "c": 12.204}, "sites": [["Cu", "4a", 0, 0.0812, 0], ["Ti", "4a", 0, 0.2918, 0.4323], ["Sn", "4a", 0, 0.3841, 0.795], ["Sn", "4a", 0, 0.3983, 0.17], ["S", "4a", 0, 0.0181, 0.1652], ["S", "4a", 0, 0.1372, 0.4399], ["S", "4a", 0, 0.2116, 0.06], ["S", "4a", 0, 0.225, 0.7873], ["S", "4a", 0, 0.4345, 0.3901]], "relaxed_in": "r²SCAN+rVV10", "starting_structure": "a calculated one from the Alexandria database"}, "values": {"conductivity_W_per_m_K": null}, "ground_state": {"method": "r²SCAN+rVV10", "program": "our DFT code", "energy_above_hull_meV_per_atom": 79, "magnetic_order": "none"}, "notes_on_the_results": {"notes": ["No conductivity was calculated, since the Boltzmann equation needs every phonon to be real.", "The imaginary modes weren't calculated again with more k-points, although too few can make one where the bands are steep.", "There are imaginary modes at 2 of the 6 wavevectors that were calculated. The lowest calculated mode is 41i cm⁻¹ at the zone-boundary point q = (1, 0, 0) ≡ (0, 1, 0). It has 61% of its kinetic energy on Sn and 36% on S. So the crystal, as calculated, would distort at 0 K, unless zero-point motion prevents it. Heat can make such a structure stable, which harmonic phonons can't show.", "The remaining notes are on the crystal's structure and ground state.", "The crystal's relaxation moved far from the starting structure.", "The crystal's strongest bonds, judged by their lengths, formed layers before its relaxation, and now form a three-dimensional network."]}, "run_times": {"this_property": ["Our DFT code, r²SCAN+rVV10 single point, 145 runs: from 19 s (18 atoms, 128 k-points) to 2.4 min (36 atoms, 64 k-points) on 16 vCPUs, summing to 2.8 h.", "phonopy, phonon spectrum and thermal properties from given force constants (18 atoms): 2 s on 4 vCPUs (Intel Xeon).", "phonopy, phonon density of states from given force constants (18 atoms): 2 s on 4 vCPUs (Intel Xeon).", "Together these used 45 vCPU-hours."]}}